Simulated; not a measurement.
{"formula": "CaPt2Al2", "space_group": "I4/mmm", "property": "surface energy and work function", "of": {"face": "(1 0 3)", "termination": "Al, with Pt at 0.31 Å beneath it as cut"}, "method": {"name": "r²SCAN on a slab", "program": "dft", "known_error": "In our r²SCAN tests, work functions were 0.2 eV too low on average and up to 0.7 (37 faces of 16 crystals), and five elements' mean surface energies within 21% of measurement; compounds' are untested."}, "notes": ["The surface stress is rough: in our test on one face of a metal, it went from 0.8 to 1.9 N/m with the mesh and the thickness.", "The slab is bare and stoichiometric. A learned potential (PET-OMat) chose its cut and starting positions, from which r²SCAN relaxed it. A reconstruction may have been missed, and no other thickness was tried.", "The values leave out spin–orbit coupling."], "values": {"surface_energy_J_per_m2": 1.19, "work_function_eV": 3.9, "tensile_surface_stress_averaged_over_directions_N_per_m": 0.9, "outer_atoms_move_out_from_slab_middle_A": {"Al": -0.13}}, "structure": {"cell": {"a": 4.073, "c": 11.281}, "sites": [["Ca", "2a", 0, 0, 0], ["Pt", "4e", 0, 0, 0.3794], ["Al", "4d", 0, 0.5, 0.25]], "relaxed_in": "r²SCAN", "starting_structure": "a calculated one from the Open Quantum Materials Database", "slab": {"atoms": 30, "thickness_A": 16.6, "surface_cell": {"a": 4.07, "b": 8.56, "gamma": 103.8}}}, "ground_state": {"method": "r²SCAN", "program": "dft", "energy_above_hull_meV_per_atom": 0, "magnetic_order": "none"}, "notes_on_the_results": {"notes": ["The cut breaks 17.7 Ca–Al (3.48 Å), 11.8 Ca–Pt (3.19 Å), 5.9 Al–Al (2.88 Å), 5.9 Pt–Al (2.51 Å) and 3.0 Pt–Pt (2.72 Å) bonds per nm², for the two new faces together."]}, "run_times": {"this_property": ["The learned potential PET-OMat, first guess at the structure, which DFT may not use (5 atoms): 8 s on 4 vCPUs (AMD EPYC).", "The learned potential PET-OMat, screening and relaxations of candidate slabs, 3 runs (at most 112 atoms): from 35 s (1 face) to 2.3 min (13 faces) on 16 vCPUs (AMD EPYC), summing to 3.5 min.", "r²SCAN relaxation in a fixed cell, 5 runs (cell with vacuum): from 10 s (15 atoms, 81 k-points, 4 steps) to 2.5 min (40 atoms, 36 k-points, 5 steps) on 16 vCPUs, summing to 5.0 min.", "r²SCAN single point, 6 runs: from 29 s (10 atoms, 1,200 k-points) to 83 s (30 atoms, 98 k-points, cell with vacuum) on 16 vCPUs, summing to 5.4 min.", "r²SCAN single point, 4 runs: from 48 s to 80 s (both of those: 5 atoms, 2,352 k-points) on 4 vCPUs (Intel Xeon), summing to 4.4 min.", "Together these used 4.0 vCPU-hours.", "These runs were for 5 cuts of its faces together."]}}